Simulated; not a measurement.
{"formula": "Sc4FeCo", "space_group": "P4/mmm", "property": "magnetic moments under pressure", "method": {"name": "r²SCAN, from cells of slightly less and more volume with the shape and atoms relaxed, at 0 K", "program": "dft", "known_error": "In our tests of r²SCAN on three strongly magnetic metals, the net moment's fall with pressure was within 12% of the measured one in two of them, but three times too small in YFe₂, and in 29 crystals whose d ln m/d ln V was 1 or more, another meta-GGA found no magnetic order in half, and typically differed by a factor of two in the rest."}, "notes": ["The remaining notes are on the crystal's structure and ground state.", "r²SCAN puts the magnetic metals Cr, Fe and Co too low in energy beside many of their compounds, so one that has been made can seem unstable, most of all where that element is among its competing phases.", "r²SCAN can give a metal moments that are too large, or that the real one lacks, and can choose the wrong order."], "values": {"log_moment_slope_with_log_volume": 1.52, "hydrostatic_bulk_modulus_GPa": 67.9}, "structure": {"cell": {"a": 3.194, "c": 11.423}, "sites": [["Sc", "2g", 0, 0, 0.3677], ["Sc", "2h", 0.5, 0.5, 0.1347], ["Fe", "1a", 0, 0, 0], ["Co", "1d", 0.5, 0.5, 0.5]], "relaxed_in": "r²SCAN", "starting_structure": "a calculated one from the Alexandria database"}, "ground_state": {"method": "r²SCAN", "program": "dft", "energy_above_hull_meV_per_atom": 45, "magnetic_order": "ferromagnetic"}, "notes_on_the_results": {"notes": ["With 2% less and more volume (steps of 0.02 in ln V), and the shape and atoms relaxed, in the same magnetic order, the pressure changes by +1.40 and −1.31 GPa, which is a bulk modulus of 67.9 GPa. Each 1% of volume changes a by 0.29% and c by 0.43%.", "The integral of the spin density's size, which is 0.95 μB per atom, changes by −3.25% when squeezed and by +2.85% when stretched, so d ln m/d ln V is 1.52. The net moment changes by −0.081 and +0.065 μB per formula unit."]}, "run_times": {"this_property": ["r²SCAN relaxation in a fixed cell, 7 runs (6 atoms, 726 k-points, spin-polarised): from 17 s to 25 s (both of those: 3 steps) on 16 vCPUs (AMD EPYC), summing to 2.3 min."]}}